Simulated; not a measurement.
{"formula": "Au2PdAl", "space_group": "P4/mmm", "property": "Bader charges", "method": {"name": "r²SCAN, with Bader's analysis of the density", "program": "our DFT code", "known_error": "In our tests on over 100 crystals, our DFT code's and VASP's mean charges of an element differed by 0.01 e in the median, and by about 0.3 e at most, in perchlorates, where our DFT code's match a calculation with all the electrons."}, "notes": ["A Bader charge is not an oxidation state: in a salt it's usually smaller, and in an alloy it also counts how the atoms share the space.", "Our own script averages the atoms' charges, and gives any maximum of the density on a bond between two like atoms of a non-metal or metalloid to those atoms.", "Electrons between the atoms, as in an electride, count as an atom's unless the density has a maximum there.", "The values leave out spin–orbit coupling."], "structure": {"cell": {"a": 3.997, "c": 3.982}, "sites": [["Au", "2e", 0, 0.5, 0.5], ["Pd", "1a", 0, 0, 0], ["Al", "1c", 0.5, 0.5, 0]], "relaxed_in": "r²SCAN", "starting_structure": "a calculated one from the Alexandria database"}, "values": {"mean_charges_e": {"Au": -0.68, "Pd": -0.35, "Al": 1.7}, "mean_basin_volumes_Å3": {"Au": 19.5, "Pd": 16.7, "Al": 7.9}}, "ground_state": {"method": "r²SCAN", "program": "our DFT code", "energy_above_hull_meV_per_atom": 76, "magnetic_order": "none"}, "notes_on_the_results": {"notes": ["The remaining notes are on the crystal's structure and ground state.", "Another structure of this formula, one from Alexandria in space group Fmmm, lies 38 meV per atom below the crystal."]}, "run_times": {"this_property": ["Our DFT code, r²SCAN single point with Bader charges (4 atoms, 3,168 k-points): 25 s on 4 vCPUs (Intel Xeon)."]}}